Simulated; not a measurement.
{"material": "amorphous Si₀.₈Sn₀.₂O₁.₂₂N₀.₅₂ on GaN", "family": "amorphous insulators on GaN and silicon carbide", "design": {"channel": "GaN", "host": "Si", "guest": "Sn", "share": 0.2, "nitrogen": 0.3}, "what": "one periodic stack of amorphous Si₀.₈Sn₀.₂O₁.₂₂N₀.₅₂ and GaN(0001), with two interfaces", "formula": "Ga120Sn9H18N146O60Si36", "method": "Quenched from the melt with the learned potential PET-MAD, and partly relaxed in r²SCAN with the channel's inner planes held. The barriers use this stack's line-up, HSE06 edges for the channel, and dielectric-dependent PBE0 edges for the vibrating glass. The channel is two mirrored halves, whose backs are capped with hydrogen and face each other across a gap.", "check_against_measurements": {"summary": "Barriers for holes were compared with 18 photoemission values from three groups, mostly of simple oxides on GaN. A change of insulator within one group's values was 0.63 eV off, against 1.03 eV for predicting no change, but among the metal oxides alone it was hardly better than predicting no change. Barriers for electrons failed the same check (1.6 eV off, no better than no change), and oxynitrides, the interface's own dipole and the other properties are unchecked.", "properties": {"barrier for holes": {"bar": "missed, with an error in a change of 0.63 eV, where 0.5 was allowed and predicting no change gives 1.03", "least_change_taken_as_resolved": "0.65 eV"}}, "failed": {"barrier for electrons": "an error in a change of 1.63 eV, against a bar of 0.50 and 1.60 for predicting no change"}}, "known_limit": "Against 12 measured cases on GaN and SiC, ten of this method's conduction edges were within about 0.8 eV, as often high as low. MgO's was about 3 eV too low, and that of an oxide of Al and Ti 1.5 eV too high. So a change in the barrier for electrons between insulators was no better than predicting none.", "caveats": ["By our own rule, a cell is partly crystallised if its cations' strongest Bragg peak is over half a perfect crystal's. Glassy ones have 0.15 to 0.4 of it, and some lie between.", "The hybrid's gaps of these glasses can miss those of real films by about 2 eV either way. Silica's is 9.9 eV against a measured 8.9 (Afanas'ev and Stesmans, 2000), and MgO's barriers on GaN are 2.3 eV for holes and 0.1 for electrons, against a measured 1.2 and 2.8 (Supardan and colleagues, 2019)."], "against_photoemission": "This very pair wasn't compared. In the check's SiO₂ on GaN, the barrier for holes is within 0.1 eV of the median of 2 series of measurements (whose values span 1.2 eV). Nitrogen moves the valence edge, and this design may miss by another amount.", "quench_ps": 14.1, "partly_crystallised": false, "strongest_bragg_peak_of_the_cations": 0.226, "barriers_ev": {"electrons": null, "holes": null}, "r2scan_gap_at_one_k_point_ev": 0.062, "largest_force_left_ev_angstrom": 0.104, "structure_from_learned_potential": {"lattice_angstrom": [[9.567, 5.524, 0.0], [-9.567, 5.524, 0.0], [0.0, 0.0, 46.151]], "sites_fractional": [["Ga", 0.0049, 0.5061, 0.6066], ["Ga", 0.1755, 0.8426, 0.6077], ["Ga", 0.9962, 0.9957, 0.6082], ["Ga", 0.1682, 0.3342, 0.6084], ["Ga", 0.3278, 0.6658, 0.613], ["Ga", 0.3489, 0.1762, 0.6065], ["Ga", 0.5065, 0.5132, 0.608], ["Ga", 0.6725, 0.8442, 0.6067], ["Ga", 0.5029, 0.9981, 0.6018], ["Ga", 0.6807, 0.3406, 0.6109], ["Ga", 0.8357, 0.6686, 0.605], ["Ga", 0.8397, 0.1666, 0.611], ["N", 0.1721, 0.6739, 0.5945], ["N", 0.3417, 0.0078, 0.5917], ["N", 0.1713, 0.1651, 0.5955], ["N", 0.3333, 0.5028, 0.595], ["N", 0.4925, 0.8277, 0.5929], ["N", 0.5144, 0.3469, 0.5951], ["N", 0.6701, 0.6762, 0.5927], ["N", 0.8381, 0.0084, 0.5924], ["N", 0.6718, 0.1687, 0.5961], ["N", 0.8366, 0.5016, 0.5926], ["N", 0.0073, 0.836, 0.5933], ["N", 0.001, 0.3343, 0.5945], ["Ga", 0.1687, 0.668, 0.5524], ["Ga", 0.3332, 0.0005, 0.5504], ["Ga", 0.1667, 0.1661, 0.5525], ["Ga", 0.3331, 0.5011, 0.5527], ["Ga", 0.498, 0.8304, 0.5513], ["Ga", 0.5032, 0.3362, 0.5524], ["Ga", 0.6666, 0.6679, 0.5513], ["Ga", 0.8338, 0.0015, 0.5514], ["Ga", 0.6694, 0.1687, 0.5523], ["Ga", 0.8336, 0.4998, 0.5513], ["Ga", 0.0014, 0.8341, 0.5516], ["Ga", 0.9997, 0.3327, 0.5524], ["N", 0.0, 0.5, 0.5378], ["N", 0.1667, 0.8333, 0.5378], ["N", 0.0, 0.0, 0.5378], ["N", 0.1667, 0.3333, 0.5378], ["N", 0.3333, 0.6667, 0.5378], ["N", 0.3333, 0.1667, 0.5378], ["N", 0.5, 0.5, 0.5378], ["N", 0.6667, 0.8333, 0.5378], ["N", 0.5, 0.0, 0.5378], ["N", 0.6667, 0.3333, 0.5378], ["N", 0.8333, 0.6667, 0.5378], ["N", 0.8333, 0.1667, 0.5378], ["Ga", 0.0, 0.5, 0.4954], ["Ga", 0.1667, 0.8333, 0.4954], ["Ga", 0.0, 0.0, 0.4954], ["Ga", 0.1667, 0.3333, 0.4954], ["Ga", 0.3333, 0.6667, 0.4954], ["Ga", 0.3333, 0.1667, 0.4954], ["Ga", 0.5, 0.5, 0.4954], ["Ga", 0.6667, 0.8333, 0.4954], ["Ga", 0.5, 0.0, 0.4954], ["Ga", 0.6667, 0.3333, 0.4954], ["Ga", 0.8333, 0.6667, 0.4954], ["Ga", 0.8333, 0.1667, 0.4954], ["N", 0.1667, 0.6667, 0.4815], ["N", 0.3333, 1.0, 0.4815], ["N", 0.1667, 0.1667, 0.4815], ["N", 0.3333, 0.5, 0.4815], ["N", 0.5, 0.8333, 0.4815], ["N", 0.5, 0.3333, 0.4815], ["N", 0.6667, 0.6667, 0.4815], ["N", 0.8333, 1.0, 0.4815], ["N", 0.6667, 0.1667, 0.4815], ["N", 0.8333, 0.5, 0.4815], ["N", 0.0, 0.8333, 0.4815], ["N", 1.0, 0.3333, 0.4815], ["Ga", 0.1667, 0.6667, 0.4391], ["Ga", 0.3333, 1.0, 0.4391], ["Ga", 0.1667, 0.1667, 0.4391], ["Ga", 0.3333, 0.5, 0.4391], ["Ga", 0.5, 0.8333, 0.4391], ["Ga", 0.5, 0.3333, 0.4391], ["Ga", 0.6667, 0.6667, 0.4391], ["Ga", 0.8333, 1.0, 0.4391], ["Ga", 0.6667, 0.1667, 0.4391], ["Ga", 0.8333, 0.5, 0.4391], ["Ga", 0.0, 0.8333, 0.4391], ["Ga", 1.0, 0.3333, 0.4391], ["N", 0.0, 0.5, 0.4253], ["N", 0.1667, 0.8333, 0.4253], ["N", 0.0, 0.0, 0.4253], ["N", 0.1667, 0.3333, 0.4253], ["N", 0.3333, 0.6667, 0.4253], ["N", 0.3333, 0.1667, 0.4253], ["N", 0.5, 0.5, 0.4253], ["N", 0.6667, 0.8333, 0.4253], ["N", 0.5, 0.0, 0.4253], ["N", 0.6667, 0.3333, 0.4253], ["N", 0.8333, 0.6667, 0.4253], ["N", 0.8333, 0.1667, 0.4253], ["Ga", 0.0, 0.5, 0.3828], ["Ga", 0.1667, 0.8333, 0.3828], ["Ga", 0.0, 0.0, 0.3828], ["Ga", 0.1667, 0.3333, 0.3828], ["Ga", 0.3333, 0.6667, 0.3828], ["Ga", 0.3333, 0.1667, 0.3828], ["Ga", 0.5, 0.5, 0.3828], ["Ga", 0.6667, 0.8333, 0.3828], ["Ga", 0.5, 0.0, 0.3828], ["Ga", 0.6667, 0.3333, 0.3828], ["Ga", 0.8333, 0.6667, 0.3828], ["Ga", 0.8333, 0.1667, 0.3828], ["N", 0.1667, 0.6667, 0.369], ["N", 0.3333, 1.0, 0.369], ["N", 0.1667, 0.1667, 0.369], ["N", 0.3333, 0.5, 0.369], ["N", 0.5, 0.8333, 0.369], ["N", 0.5, 0.3333, 0.369], ["N", 0.6667, 0.6667, 0.369], ["N", 0.8333, 1.0, 0.369], ["N", 0.6667, 0.1667, 0.369], ["N", 0.8333, 0.5, 0.369], ["N", 0.0, 0.8333, 0.369], ["N", 1.0, 0.3333, 0.369], ["H", 0.3333, 1.0, 0.3469], ["H", 0.1667, 0.1667, 0.3469], ["H", 0.3333, 0.5, 0.3469], ["H", 0.5, 0.8333, 0.3469], ["H", 0.6667, 0.6667, 0.3469], ["H", 0.6667, 0.1667, 0.3469], ["H", 0.8333, 0.5, 0.3469], ["H", 0.0, 0.8333, 0.3469], ["H", 1.0, 0.3333, 0.3469], ["Ga", 0.0017, 0.5031, 0.9984], ["Ga", 0.1651, 0.8345, 0.0017], ["Ga", 0.003, 0.0008, 0.0001], ["Ga", 0.1594, 0.3289, 0.9991], ["Ga", 0.331, 0.6651, 0.0044], ["Ga", 0.3365, 0.1724, 0.9997], ["Ga", 0.501, 0.5002, 0.0067], ["Ga", 0.6688, 0.8396, 0.9986], ["Ga", 0.4925, 0.9926, 0.0008], ["Ga", 0.6692, 0.3294, 0.9994], ["Ga", 0.8325, 0.6739, 0.9995], ["Ga", 0.8327, 0.1655, 0.0072], ["N", 0.1673, 0.6678, 0.0145], ["N", 0.335, 0.0046, 0.0135], ["N", 0.1674, 0.1677, 0.0134], ["N", 0.3302, 0.4967, 0.013], ["N", 0.4993, 0.8308, 0.0137], ["N", 0.5056, 0.3355, 0.0141], ["N", 0.6633, 0.6707, 0.0142], ["N", 0.8368, 0.9999, 0.0148], ["N", 0.661, 0.1575, 0.0147], ["N", 0.8333, 0.5034, 0.0113], ["N", 0.0001, 0.8351, 0.0145], ["N", 0.9968, 0.3357, 0.0148], ["Ga", 0.1657, 0.6667, 0.0572], ["Ga", 0.3336, 0.0008, 0.0566], ["Ga", 0.1664, 0.1663, 0.0562], ["Ga", 0.3318, 0.4988, 0.0575], ["Ga", 0.5013, 0.8339, 0.0571], ["Ga", 0.5007, 0.332, 0.0572], ["Ga", 0.668, 0.6686, 0.0571], ["Ga", 0.8343, 0.9988, 0.0574], ["Ga", 0.6651, 0.1656, 0.0575], ["Ga", 0.8338, 0.5009, 0.0554], ["Ga", 0.9999, 0.8338, 0.0567], ["Ga", 0.0009, 0.3352, 0.0572], ["N", 0.0, 0.5, 0.0701], ["N", 0.1667, 0.8333, 0.0701], ["N", 0.0, 0.0, 0.0701], ["N", 0.1667, 0.3333, 0.0701], ["N", 0.3333, 0.6667, 0.0701], ["N", 0.3333, 0.1667, 0.0701], ["N", 0.5, 0.5, 0.0701], ["N", 0.6667, 0.8333, 0.0701], ["N", 0.5, 0.0, 0.0701], ["N", 0.6667, 0.3333, 0.0701], ["N", 0.8333, 0.6667, 0.0701], ["N", 0.8333, 0.1667, 0.0701], ["Ga", 0.0, 0.5, 0.1125], ["Ga", 0.1667, 0.8333, 0.1125], ["Ga", 0.0, 0.0, 0.1125], ["Ga", 0.1667, 0.3333, 0.1125], ["Ga", 0.3333, 0.6667, 0.1125], ["Ga", 0.3333, 0.1667, 0.1125], ["Ga", 0.5, 0.5, 0.1125], ["Ga", 0.6667, 0.8333, 0.1125], ["Ga", 0.5, 0.0, 0.1125], ["Ga", 0.6667, 0.3333, 0.1125], ["Ga", 0.8333, 0.6667, 0.1125], ["Ga", 0.8333, 0.1667, 0.1125], ["N", 0.1667, 0.6667, 0.1264], ["N", 0.3333, 1.0, 0.1264], ["N", 0.1667, 0.1667, 0.1264], ["N", 0.3333, 0.5, 0.1264], ["N", 0.5, 0.8333, 0.1264], ["N", 0.5, 0.3333, 0.1264], ["N", 0.6667, 0.6667, 0.1264], ["N", 0.8333, 1.0, 0.1264], ["N", 0.6667, 0.1667, 0.1264], ["N", 0.8333, 0.5, 0.1264], ["N", 0.0, 0.8333, 0.1264], ["N", 1.0, 0.3333, 0.1264], ["Ga", 0.1667, 0.6667, 0.1688], ["Ga", 0.3333, 1.0, 0.1688], ["Ga", 0.1667, 0.1667, 0.1688], ["Ga", 0.3333, 0.5, 0.1688], ["Ga", 0.5, 0.8333, 0.1688], ["Ga", 0.5, 0.3333, 0.1688], ["Ga", 0.6667, 0.6667, 0.1688], ["Ga", 0.8333, 1.0, 0.1688], ["Ga", 0.6667, 0.1667, 0.1688], ["Ga", 0.8333, 0.5, 0.1688], ["Ga", 0.0, 0.8333, 0.1688], ["Ga", 1.0, 0.3333, 0.1688], ["N", 0.0, 0.5, 0.1827], ["N", 0.1667, 0.8333, 0.1827], ["N", 0.0, 0.0, 0.1827], ["N", 0.1667, 0.3333, 0.1827], ["N", 0.3333, 0.6667, 0.1827], ["N", 0.3333, 0.1667, 0.1827], ["N", 0.5, 0.5, 0.1827], ["N", 0.6667, 0.8333, 0.1827], ["N", 0.5, 0.0, 0.1827], ["N", 0.6667, 0.3333, 0.1827], ["N", 0.8333, 0.6667, 0.1827], ["N", 0.8333, 0.1667, 0.1827], ["Ga", 0.0, 0.5, 0.2251], ["Ga", 0.1667, 0.8333, 0.2251], ["Ga", 0.0, 0.0, 0.2251], ["Ga", 0.1667, 0.3333, 0.2251], ["Ga", 0.3333, 0.6667, 0.2251], ["Ga", 0.3333, 0.1667, 0.2251], ["Ga", 0.5, 0.5, 0.2251], ["Ga", 0.6667, 0.8333, 0.2251], ["Ga", 0.5, 0.0, 0.2251], ["Ga", 0.6667, 0.3333, 0.2251], ["Ga", 0.8333, 0.6667, 0.2251], ["Ga", 0.8333, 0.1667, 0.2251], ["N", 0.1667, 0.6667, 0.239], ["N", 0.3333, 1.0, 0.239], ["N", 0.1667, 0.1667, 0.239], ["N", 0.3333, 0.5, 0.239], ["N", 0.5, 0.8333, 0.239], ["N", 0.5, 0.3333, 0.239], ["N", 0.6667, 0.6667, 0.239], ["N", 0.8333, 1.0, 0.239], ["N", 0.6667, 0.1667, 0.239], ["N", 0.8333, 0.5, 0.239], ["N", 0.0, 0.8333, 0.239], ["N", 1.0, 0.3333, 0.239], ["H", 0.3333, 1.0, 0.2611], ["H", 0.1667, 0.1667, 0.2611], ["H", 0.3333, 0.5, 0.2611], ["H", 0.5, 0.8333, 0.2611], ["H", 0.6667, 0.6667, 0.2611], ["H", 0.6667, 0.1667, 0.2611], ["H", 0.8333, 0.5, 0.2611], ["H", 0.0, 0.8333, 0.2611], ["H", 1.0, 0.3333, 0.2611], ["O", 0.3655, 0.1308, 0.8457], ["Si", 0.2754, 0.6721, 0.6877], ["Si", 0.887, 0.4393, 0.6674], ["O", 0.6303, 0.8762, 0.6424], ["Si", 0.009, 0.7077, 0.6988], ["Si", 0.9285, 0.2809, 0.8971], ["O", 0.8085, 0.6524, 0.6435], ["N", 0.4212, 0.2481, 0.7346], ["O", 0.038, 0.2307, 0.7955], ["Si", 0.1357, 0.4705, 0.9421], ["Sn", 0.5921, 0.4672, 0.8945], ["O", 0.0142, 0.5528, 0.7562], ["O", 0.2749, 0.2198, 0.91], ["O", 0.8485, 0.1504, 0.6505], ["O", 0.8255, 0.3046, 0.9187], ["N", 0.3056, 0.3113, 0.8063], ["O", 0.0296, 0.1677, 0.6958], ["O", 0.0008, 0.8254, 0.6798], ["O", 0.5202, 0.8001, 0.915], ["Si", 0.2876, 0.8816, 0.9396], ["Si", 0.3849, 0.1932, 0.9283], ["O", 0.8428, 0.9835, 0.8578], ["Si", 0.7895, 0.9701, 0.8245], ["Si", 0.2899, 0.0461, 0.6623], ["O", 0.3495, 0.2168, 0.9615], ["N", 0.3219, 0.3469, 0.693], ["N", 0.9305, 0.346, 0.6914], ["O", 0.2096, 0.4836, 0.7808], ["Sn", 0.5675, 0.6345, 0.8357], ["N", 0.1488, 0.93, 0.8173], ["Sn", 0.0235, 0.4117, 0.7312], ["N", 0.4435, 0.4944, 0.7476], ["O", 0.161, 0.0463, 0.7247], ["N", 0.0713, 0.9488, 0.8753], ["Si", 0.8371, 0.7167, 0.8918], ["N", 0.776, 0.1142, 0.8151], ["Si", 0.6661, 0.2364, 0.9293], ["O", 0.202, 0.6992, 0.8107], ["O", 0.9843, 0.0029, 0.9578], ["O", 0.168, 0.8411, 0.9628], ["Si", 0.8796, 0.1776, 0.6839], ["O", 0.1765, 0.0995, 0.663], ["O", 0.589, 0.5223, 0.8016], ["Sn", 0.5394, 0.7216, 0.6691], ["Si", 0.8273, 0.8645, 0.9465], ["O", 0.2274, 0.7776, 0.9121], ["O", 0.2648, 0.8643, 0.8573], ["Si", 0.4755, 0.0363, 0.7755], ["O", 0.3043, 0.5963, 0.9429], ["O", 0.3887, 0.7407, 0.7733], ["N", 0.4452, 0.767, 0.7031], ["O", 0.67, 0.7158, 0.7576], ["O", 0.8861, 0.5517, 0.6903], ["O", 0.8911, 0.3662, 0.8097], ["N", 0.6971, 0.8993, 0.9588], ["Si", 0.9527, 0.6522, 0.7613], ["Si", 0.3198, 0.074, 0.7263], ["O", 0.3455, 0.0322, 0.9257], ["Si", 0.4184, 0.6313, 0.916], ["O", 0.4078, 0.9536, 0.8055], ["O", 0.0148, 0.5234, 0.6454], ["O", 0.6192, 0.0696, 0.9247], ["O", 0.102, 0.6048, 0.8695], ["Si", 0.2544, 0.3301, 0.8414], ["Si", 0.5785, 0.9213, 0.9388], ["O", 0.2341, 0.9034, 0.6448], ["N", 0.9547, 0.7351, 0.7315], ["O", 0.2189, 0.5421, 0.7153], ["Si", 0.1798, 0.242, 0.6735], ["Sn", 0.538, 0.3992, 0.6762], ["N", 0.5504, 0.2841, 0.9141], ["O", 0.3497, 0.0379, 0.694], ["O", 0.1622, 0.7223, 0.6954], ["Si", 0.5971, 0.5531, 0.7666], ["O", 0.3497, 0.9863, 0.7507], ["Si", 0.2959, 0.6322, 0.799], ["N", 0.6959, 0.6401, 0.8674], ["Si", 0.2583, 0.8586, 0.8216], ["Si", 0.1486, 0.7586, 0.8809], ["O", 0.0466, 0.5233, 0.9603], ["Si", 0.9866, 0.8576, 0.8042], ["Si", 0.0602, 0.1122, 0.7317], ["O", 0.4179, 0.1797, 0.6444], ["O", 0.6622, 0.2645, 0.9634], ["Sn", 0.418, 0.6597, 0.7392], ["N", 0.5427, 0.212, 0.7827], ["O", 0.7945, 0.5757, 0.9097], ["O", 0.512, 0.5357, 0.648], ["O", 0.6563, 0.2409, 0.7282], ["N", 0.0137, 0.8017, 0.8804], ["N", 0.0895, 0.4215, 0.9066], ["N", 0.1761, 0.2756, 0.7463], ["Si", 0.1774, 0.5095, 0.8753], ["O", 0.7537, 0.0826, 0.7069], ["O", 0.4331, 0.8956, 0.9585], ["Si", 0.9956, 0.0617, 0.8728], ["O", 0.341, 0.606, 0.8853], ["O", 0.1483, 0.3146, 0.6474], ["O", 0.6727, 0.4679, 0.7535], ["O", 0.9044, 0.9263, 0.6423], ["N", 0.8741, 0.2489, 0.7555], ["O", 0.74, 0.3512, 0.6494], ["Si", 0.1976, 0.0448, 0.8478], ["Si", 0.7823, 0.2616, 0.835], ["N", 0.9154, 0.702, 0.7911], ["N", 0.9093, 0.0042, 0.7457], ["Sn", 0.1077, 0.1844, 0.9324], ["O", 0.4369, 0.4097, 0.8535], ["N", 0.1656, 0.4103, 0.848], ["O", 0.4946, 0.541, 0.9203], ["N", 0.7293, 0.7555, 0.6882], ["N", 0.3283, 0.6596, 0.6539], ["O", 0.9122, 0.9466, 0.8082], ["O", 0.6474, 0.8264, 0.8201], ["O", 0.8156, 0.7336, 0.9638], ["O", 0.6553, 0.2935, 0.8398], ["Si", 0.5797, 0.2968, 0.7502], ["O", 0.3913, 0.6196, 0.8232], ["Si", 0.8979, 0.2401, 0.7921], ["Si", 0.7222, 0.1402, 0.7373], ["Si", 0.1947, 0.3251, 0.7833], ["O", 0.8325, 0.8398, 0.9121], ["O", 0.8605, 0.2716, 0.8655], ["Sn", 0.4866, 0.2886, 0.8189], ["Sn", 0.8217, 0.8196, 0.7278], ["Si", 0.8578, 0.7922, 0.6625], ["N", 0.1395, 0.1606, 0.8514], ["Si", 0.3398, 0.3436, 0.7292], ["N", 0.1274, 0.3293, 0.9598], ["N", 0.9636, 0.1426, 0.9013], ["O", 0.6013, 0.0226, 0.7586]]}, "structure_after_r2scan": {"lattice_angstrom": [[9.567, 5.524, 0.0], [-9.567, 5.524, 0.0], [0.0, 0.0, 46.151]], "sites_fractional": [["Ga", 0.0016, 0.5032, 0.6071], ["Ga", 0.1722, 0.8403, 0.6075], ["Ga", 0.9915, 0.9919, 0.6087], ["Ga", 0.1646, 0.3311, 0.6088], ["Ga", 0.3244, 0.6632, 0.6131], ["Ga", 0.3446, 0.1734, 0.6067], ["Ga", 0.503, 0.5094, 0.6081], ["Ga", 0.6686, 0.841, 0.6073], ["Ga", 0.5006, 0.9962, 0.6022], ["Ga", 0.6775, 0.3381, 0.6103], ["Ga", 0.832, 0.6658, 0.6053], ["Ga", 0.8365, 0.1643, 0.6109], ["N", 0.1685, 0.6712, 0.5947], ["N", 0.3394, 0.0061, 0.5922], ["N", 0.1676, 0.1622, 0.5958], ["N", 0.3302, 0.5, 0.5953], ["N", 0.4899, 0.8258, 0.5931], ["N", 0.5107, 0.3431, 0.5953], ["N", 0.6665, 0.6732, 0.593], ["N", 0.8343, 0.0054, 0.5928], ["N", 0.6695, 0.1669, 0.5959], ["N", 0.8344, 0.4997, 0.5928], ["N", 0.0035, 0.8334, 0.5936], ["N", 0.9986, 0.3323, 0.5948], ["Ga", 0.1681, 0.6675, 0.5525], ["Ga", 0.3332, 0.0005, 0.5506], ["Ga", 0.166, 0.1658, 0.5527], ["Ga", 0.3326, 0.5007, 0.5529], ["Ga", 0.4978, 0.8302, 0.5514], ["Ga", 0.5027, 0.3358, 0.5524], ["Ga", 0.6662, 0.6677, 0.5515], ["Ga", 0.8334, 0.0011, 0.5516], ["Ga", 0.669, 0.1682, 0.5522], ["Ga", 0.8336, 0.4998, 0.5514], ["Ga", 0.0008, 0.8338, 0.5517], ["Ga", 0.9995, 0.3325, 0.5525], ["N", 0.0, 0.5, 0.5378], ["N", 0.1667, 0.8333, 0.5378], ["N", 0.0, 0.0, 0.5378], ["N", 0.1667, 0.3333, 0.5378], ["N", 0.3333, 0.6667, 0.5378], ["N", 0.3333, 0.1667, 0.5378], ["N", 0.5, 0.5, 0.5378], ["N", 0.6667, 0.8333, 0.5378], ["N", 0.5, 0.0, 0.5378], ["N", 0.6667, 0.3333, 0.5378], ["N", 0.8333, 0.6667, 0.5378], ["N", 0.8333, 0.1667, 0.5378], ["Ga", 0.0, 0.5, 0.4954], ["Ga", 0.1667, 0.8333, 0.4954], ["Ga", 0.0, 0.0, 0.4954], ["Ga", 0.1667, 0.3333, 0.4954], ["Ga", 0.3333, 0.6667, 0.4954], ["Ga", 0.3333, 0.1667, 0.4954], ["Ga", 0.5, 0.5, 0.4954], ["Ga", 0.6667, 0.8333, 0.4954], ["Ga", 0.5, 0.0, 0.4954], ["Ga", 0.6667, 0.3333, 0.4954], ["Ga", 0.8333, 0.6667, 0.4954], ["Ga", 0.8333, 0.1667, 0.4954], ["N", 0.1667, 0.6667, 0.4815], ["N", 0.3333, 1.0, 0.4815], ["N", 0.1667, 0.1667, 0.4815], ["N", 0.3333, 0.5, 0.4815], ["N", 0.5, 0.8333, 0.4815], ["N", 0.5, 0.3333, 0.4815], ["N", 0.6667, 0.6667, 0.4815], ["N", 0.8333, 1.0, 0.4815], ["N", 0.6667, 0.1667, 0.4815], ["N", 0.8333, 0.5, 0.4815], ["N", 0.0, 0.8333, 0.4815], ["N", 1.0, 0.3333, 0.4815], ["Ga", 0.1667, 0.6667, 0.4391], ["Ga", 0.3333, 1.0, 0.4391], ["Ga", 0.1667, 0.1667, 0.4391], ["Ga", 0.3333, 0.5, 0.4391], ["Ga", 0.5, 0.8333, 0.4391], ["Ga", 0.5, 0.3333, 0.4391], ["Ga", 0.6667, 0.6667, 0.4391], ["Ga", 0.8333, 1.0, 0.4391], ["Ga", 0.6667, 0.1667, 0.4391], ["Ga", 0.8333, 0.5, 0.4391], ["Ga", 0.0, 0.8333, 0.4391], ["Ga", 1.0, 0.3333, 0.4391], ["N", 0.0, 0.5, 0.4253], ["N", 0.1667, 0.8333, 0.4253], ["N", 0.0, 0.0, 0.4253], ["N", 0.1667, 0.3333, 0.4253], ["N", 0.3333, 0.6667, 0.4253], ["N", 0.3333, 0.1667, 0.4253], ["N", 0.5, 0.5, 0.4253], ["N", 0.6667, 0.8333, 0.4253], ["N", 0.5, 0.0, 0.4253], ["N", 0.6667, 0.3333, 0.4253], ["N", 0.8333, 0.6667, 0.4253], ["N", 0.8333, 0.1667, 0.4253], ["Ga", 0.0, 0.5, 0.3828], ["Ga", 0.1667, 0.8333, 0.3828], ["Ga", 0.0, 0.0, 0.3828], ["Ga", 0.1667, 0.3333, 0.3828], ["Ga", 0.3333, 0.6667, 0.3828], ["Ga", 0.3333, 0.1667, 0.3828], ["Ga", 0.5, 0.5, 0.3828], ["Ga", 0.6667, 0.8333, 0.3828], ["Ga", 0.5, 0.0, 0.3828], ["Ga", 0.6667, 0.3333, 0.3828], ["Ga", 0.8333, 0.6667, 0.3828], ["Ga", 0.8333, 0.1667, 0.3828], ["N", 0.1667, 0.6667, 0.369], ["N", 0.3333, 1.0, 0.369], ["N", 0.1667, 0.1667, 0.369], ["N", 0.3333, 0.5, 0.369], ["N", 0.5, 0.8333, 0.369], ["N", 0.5, 0.3333, 0.369], ["N", 0.6667, 0.6667, 0.369], ["N", 0.8333, 1.0, 0.369], ["N", 0.6667, 0.1667, 0.369], ["N", 0.8333, 0.5, 0.369], ["N", 0.0, 0.8333, 0.369], ["N", 1.0, 0.3333, 0.369], ["H", 0.3333, 1.0, 0.3469], ["H", 0.1667, 0.1667, 0.3469], ["H", 0.3333, 0.5, 0.3469], ["H", 0.5, 0.8333, 0.3469], ["H", 0.6667, 0.6667, 0.3469], ["H", 0.6667, 0.1667, 0.3469], ["H", 0.8333, 0.5, 0.3469], ["H", 0.0, 0.8333, 0.3469], ["H", 1.0, 0.3333, 0.3469], ["Ga", 0.0003, 0.5005, 0.9991], ["Ga", 0.1641, 0.8317, 0.0019], ["Ga", 0.0005, 0.9971, 0.9991], ["Ga", 0.1582, 0.3253, 0.9988], ["Ga", 0.3305, 0.6643, 0.0013], ["Ga", 0.3345, 0.1696, 0.9994], ["Ga", 0.4998, 0.4982, 0.0037], ["Ga", 0.6668, 0.8373, 0.9983], ["Ga", 0.4949, 0.9953, 0.9993], ["Ga", 0.6643, 0.3221, 0.9982], ["Ga", 0.8298, 0.6707, 0.9993], ["Ga", 0.8345, 0.1643, 0.0054], ["N", 0.1675, 0.6657, 0.0146], ["N", 0.3349, 0.0027, 0.0132], ["N", 0.1648, 0.1635, 0.0135], ["N", 0.3288, 0.4955, 0.0125], ["N", 0.4977, 0.8306, 0.0133], ["N", 0.5042, 0.3334, 0.0138], ["N", 0.661, 0.6684, 0.0144], ["N", 0.8363, 0.998, 0.0145], ["N", 0.6638, 0.1571, 0.015], ["N", 0.8291, 0.4987, 0.0109], ["N", 0.9984, 0.8325, 0.0145], ["N", 0.9968, 0.3342, 0.0152], ["Ga", 0.1666, 0.6664, 0.0567], ["Ga", 0.3341, 0.001, 0.056], ["Ga", 0.1659, 0.1658, 0.0558], ["Ga", 0.3319, 0.4991, 0.0564], ["Ga", 0.5005, 0.8335, 0.0562], ["Ga", 0.5008, 0.3326, 0.0564], ["Ga", 0.6667, 0.6678, 0.0566], ["Ga", 0.8342, 0.9989, 0.0568], ["Ga", 0.6656, 0.1654, 0.0571], ["Ga", 0.8326, 0.4999, 0.0549], ["Ga", 0.9996, 0.8337, 0.0564], ["Ga", 0.0004, 0.3345, 0.057], ["N", 0.0, 0.5, 0.0701], ["N", 0.1667, 0.8333, 0.0701], ["N", 0.0, 0.0, 0.0701], ["N", 0.1667, 0.3333, 0.0701], ["N", 0.3333, 0.6667, 0.0701], ["N", 0.3333, 0.1667, 0.0701], ["N", 0.5, 0.5, 0.0701], ["N", 0.6667, 0.8333, 0.0701], ["N", 0.5, 0.0, 0.0701], ["N", 0.6667, 0.3333, 0.0701], ["N", 0.8333, 0.6667, 0.0701], ["N", 0.8333, 0.1667, 0.0701], ["Ga", 0.0, 0.5, 0.1125], ["Ga", 0.1667, 0.8333, 0.1125], ["Ga", 0.0, 0.0, 0.1125], ["Ga", 0.1667, 0.3333, 0.1125], ["Ga", 0.3333, 0.6667, 0.1125], ["Ga", 0.3333, 0.1667, 0.1125], ["Ga", 0.5, 0.5, 0.1125], ["Ga", 0.6667, 0.8333, 0.1125], ["Ga", 0.5, 0.0, 0.1125], ["Ga", 0.6667, 0.3333, 0.1125], ["Ga", 0.8333, 0.6667, 0.1125], ["Ga", 0.8333, 0.1667, 0.1125], ["N", 0.1667, 0.6667, 0.1264], ["N", 0.3333, 1.0, 0.1264], ["N", 0.1667, 0.1667, 0.1264], ["N", 0.3333, 0.5, 0.1264], ["N", 0.5, 0.8333, 0.1264], ["N", 0.5, 0.3333, 0.1264], ["N", 0.6667, 0.6667, 0.1264], ["N", 0.8333, 1.0, 0.1264], ["N", 0.6667, 0.1667, 0.1264], ["N", 0.8333, 0.5, 0.1264], ["N", 0.0, 0.8333, 0.1264], ["N", 1.0, 0.3333, 0.1264], ["Ga", 0.1667, 0.6667, 0.1688], ["Ga", 0.3333, 1.0, 0.1688], ["Ga", 0.1667, 0.1667, 0.1688], ["Ga", 0.3333, 0.5, 0.1688], ["Ga", 0.5, 0.8333, 0.1688], ["Ga", 0.5, 0.3333, 0.1688], ["Ga", 0.6667, 0.6667, 0.1688], ["Ga", 0.8333, 1.0, 0.1688], ["Ga", 0.6667, 0.1667, 0.1688], ["Ga", 0.8333, 0.5, 0.1688], ["Ga", 0.0, 0.8333, 0.1688], ["Ga", 1.0, 0.3333, 0.1688], ["N", 0.0, 0.5, 0.1827], ["N", 0.1667, 0.8333, 0.1827], ["N", 0.0, 0.0, 0.1827], ["N", 0.1667, 0.3333, 0.1827], ["N", 0.3333, 0.6667, 0.1827], ["N", 0.3333, 0.1667, 0.1827], ["N", 0.5, 0.5, 0.1827], ["N", 0.6667, 0.8333, 0.1827], ["N", 0.5, 0.0, 0.1827], ["N", 0.6667, 0.3333, 0.1827], ["N", 0.8333, 0.6667, 0.1827], ["N", 0.8333, 0.1667, 0.1827], ["Ga", 0.0, 0.5, 0.2251], ["Ga", 0.1667, 0.8333, 0.2251], ["Ga", 0.0, 0.0, 0.2251], ["Ga", 0.1667, 0.3333, 0.2251], ["Ga", 0.3333, 0.6667, 0.2251], ["Ga", 0.3333, 0.1667, 0.2251], ["Ga", 0.5, 0.5, 0.2251], ["Ga", 0.6667, 0.8333, 0.2251], ["Ga", 0.5, 0.0, 0.2251], ["Ga", 0.6667, 0.3333, 0.2251], ["Ga", 0.8333, 0.6667, 0.2251], ["Ga", 0.8333, 0.1667, 0.2251], ["N", 0.1667, 0.6667, 0.239], ["N", 0.3333, 1.0, 0.239], ["N", 0.1667, 0.1667, 0.239], ["N", 0.3333, 0.5, 0.239], ["N", 0.5, 0.8333, 0.239], ["N", 0.5, 0.3333, 0.239], ["N", 0.6667, 0.6667, 0.239], ["N", 0.8333, 1.0, 0.239], ["N", 0.6667, 0.1667, 0.239], ["N", 0.8333, 0.5, 0.239], ["N", 0.0, 0.8333, 0.239], ["N", 1.0, 0.3333, 0.239], ["H", 0.3333, 1.0, 0.2611], ["H", 0.1667, 0.1667, 0.2611], ["H", 0.3333, 0.5, 0.2611], ["H", 0.5, 0.8333, 0.2611], ["H", 0.6667, 0.6667, 0.2611], ["H", 0.6667, 0.1667, 0.2611], ["H", 0.8333, 0.5, 0.2611], ["H", 0.0, 0.8333, 0.2611], ["H", 1.0, 0.3333, 0.2611], ["O", 0.3448, 0.114, 0.8468], ["Si", 0.2618, 0.6607, 0.6879], ["Si", 0.8724, 0.4296, 0.6677], ["O", 0.6199, 0.8647, 0.6432], ["Si", 0.9966, 0.6979, 0.6993], ["Si", 0.909, 0.265, 0.8979], ["O", 0.8007, 0.6455, 0.6437], ["N", 0.4025, 0.2339, 0.736], ["O", 0.021, 0.2202, 0.7971], ["Si", 0.1199, 0.4562, 0.9426], ["Sn", 0.5725, 0.4501, 0.8923], ["O", 0.9973, 0.5381, 0.7576], ["O", 0.2639, 0.2103, 0.9103], ["O", 0.8324, 0.1409, 0.6507], ["O", 0.8103, 0.2869, 0.9217], ["N", 0.2873, 0.2961, 0.8075], ["O", 0.0129, 0.1568, 0.6966], ["O", 0.9889, 0.8162, 0.6804], ["O", 0.5105, 0.7796, 0.9165], ["Si", 0.2765, 0.8704, 0.9396], ["Si", 0.374, 0.186, 0.9289], ["O", 0.8216, 0.9666, 0.8588], ["Si", 0.7715, 0.9574, 0.8251], ["Si", 0.2762, 0.0388, 0.6629], ["O", 0.3404, 0.2166, 0.9619], ["N", 0.3047, 0.3339, 0.694], ["N", 0.9097, 0.3326, 0.6921], ["O", 0.1943, 0.4696, 0.7825], ["Sn", 0.5523, 0.6231, 0.8347], ["N", 0.1282, 0.9133, 0.8182], ["Sn", 0.0033, 0.3989, 0.7314], ["N", 0.4249, 0.481, 0.7488], ["O", 0.1435, 0.0327, 0.7255], ["N", 0.055, 0.9354, 0.8768], ["Si", 0.8196, 0.7, 0.8915], ["N", 0.7597, 0.1027, 0.8166], ["Si", 0.6461, 0.2165, 0.9289], ["O", 0.1839, 0.6836, 0.8114], ["O", 0.9784, 0.9947, 0.9574], ["O", 0.1584, 0.827, 0.9633], ["Si", 0.8623, 0.1656, 0.6842], ["O", 0.1596, 0.0878, 0.6639], ["O", 0.5718, 0.5106, 0.8019], ["Sn", 0.5268, 0.7092, 0.6696], ["Si", 0.8196, 0.858, 0.9459], ["O", 0.2169, 0.7702, 0.912], ["O", 0.2482, 0.8471, 0.8575], ["Si", 0.4578, 0.0202, 0.7756], ["O", 0.2911, 0.5795, 0.9446], ["O", 0.3756, 0.7266, 0.7744], ["N", 0.4308, 0.7536, 0.7038], ["O", 0.6556, 0.7028, 0.7575], ["O", 0.8741, 0.5419, 0.691], ["O", 0.8727, 0.3537, 0.8112], ["N", 0.6929, 0.8985, 0.9588], ["Si", 0.937, 0.6395, 0.7618], ["Si", 0.3021, 0.061, 0.727], ["O", 0.3345, 0.0252, 0.9286], ["Si", 0.4031, 0.6125, 0.9168], ["O", 0.3886, 0.9395, 0.8059], ["O", 0.0018, 0.5116, 0.6461], ["O", 0.6008, 0.0511, 0.9225], ["O", 0.0818, 0.5878, 0.8714], ["Si", 0.2372, 0.3144, 0.8425], ["Si", 0.5681, 0.9082, 0.9381], ["O", 0.2255, 0.8985, 0.645], ["N", 0.9427, 0.7245, 0.7322], ["O", 0.2014, 0.5303, 0.7161], ["Si", 0.1634, 0.2307, 0.674], ["Sn", 0.5201, 0.3824, 0.676], ["N", 0.5378, 0.2729, 0.9143], ["O", 0.3344, 0.0284, 0.6946], ["O", 0.1498, 0.7125, 0.6957], ["Si", 0.5809, 0.5406, 0.7666], ["O", 0.3311, 0.9713, 0.7513], ["Si", 0.2804, 0.6187, 0.7999], ["N", 0.6779, 0.6286, 0.8673], ["Si", 0.2391, 0.843, 0.8217], ["Si", 0.1312, 0.7447, 0.881], ["O", 0.036, 0.5144, 0.961], ["Si", 0.9676, 0.8438, 0.8038], ["Si", 0.0432, 0.099, 0.7325], ["O", 0.4037, 0.1777, 0.6459], ["O", 0.6249, 0.224, 0.9641], ["Sn", 0.4001, 0.6455, 0.7395], ["N", 0.5263, 0.1962, 0.7832], ["O", 0.7723, 0.5589, 0.9098], ["O", 0.501, 0.5232, 0.6484], ["O", 0.6378, 0.2254, 0.7291], ["N", 0.9962, 0.785, 0.8814], ["N", 0.0724, 0.4045, 0.9077], ["N", 0.159, 0.2618, 0.7474], ["Si", 0.1602, 0.4958, 0.8762], ["O", 0.739, 0.0692, 0.7078], ["O", 0.423, 0.8819, 0.9584], ["Si", 0.9755, 0.0434, 0.8731], ["O", 0.3217, 0.5937, 0.8871], ["O", 0.1342, 0.3034, 0.6476], ["O", 0.6545, 0.4528, 0.7544], ["O", 0.895, 0.9187, 0.6425], ["N", 0.8562, 0.2354, 0.7565], ["O", 0.7249, 0.3461, 0.6497], ["Si", 0.1766, 0.0284, 0.8484], ["Si", 0.7624, 0.2476, 0.8357], ["N", 0.8947, 0.6866, 0.7916], ["N", 0.8951, 0.9898, 0.7476], ["Sn", 0.0949, 0.1769, 0.9309], ["O", 0.4198, 0.3934, 0.8551], ["N", 0.1502, 0.3957, 0.8497], ["O", 0.4746, 0.5178, 0.9205], ["N", 0.7182, 0.7467, 0.6885], ["N", 0.3181, 0.6502, 0.6542], ["O", 0.8942, 0.9328, 0.8096], ["O", 0.6285, 0.815, 0.8206], ["O", 0.807, 0.7294, 0.9644], ["O", 0.6347, 0.2787, 0.8412], ["Si", 0.5617, 0.2823, 0.7507], ["O", 0.3717, 0.6068, 0.8255], ["Si", 0.8806, 0.2285, 0.793], ["Si", 0.7054, 0.1265, 0.7379], ["Si", 0.1766, 0.3108, 0.784], ["O", 0.8166, 0.8248, 0.9121], ["O", 0.8374, 0.2593, 0.8673], ["Sn", 0.465, 0.2678, 0.8188], ["Sn", 0.8089, 0.8081, 0.7282], ["Si", 0.8472, 0.7842, 0.6627], ["N", 0.1206, 0.1456, 0.8526], ["Si", 0.3226, 0.3305, 0.73], ["N", 0.106, 0.3122, 0.9605], ["N", 0.9424, 0.1255, 0.9019], ["O", 0.5846, 0.0076, 0.7592]]}, "definitions": "The barrier for holes is the channel's valence edge less the insulator's, and that for electrons is the insulator's conduction edge less the channel's. By our own rule, the glass's valence edge passes over one filled level for every 20 anions, which in oxides usually puts it 0.2 to 0.7 eV under the highest, and with nitrogen can put it further. Its conduction edge passes over up to as many empty levels that are spread over fewer than ten atoms.", "notes_on_the_results": {"why_null": "Most of this design's stacks have no gap, so charge can cross their interfaces and pin the line-up. The mean barriers are left null, as are those of each stack with no gap."}, "run_times": ["r²SCAN and HSE06 on the channel's crystal (4 atoms): 11 s on 16 vCPUs (Intel Xeon).", "melt, quench and vibrations of the glass with PET-MAD, 6 runs (123 atoms): 2,297 to 3,417 s each on 4 vCPUs (AMD EPYC).", "r²SCAN relaxation of the glass in the DFT code, 4 runs (123 atoms): 362 to 623 s each on 16 vCPUs (Intel Xeon).", "levels of the glass in the DFT code, once with HSE06 and twice with dielectric-dependent PBE0, 4 runs (123 atoms): 435 to 542 s each on 16 vCPUs (Intel Xeon).", "r²SCAN relaxation of the glass in the DFT code, with no result, 2 runs: 536 to 1,487 s each on 16 vCPUs (Intel Xeon).", "melt and quench of the insulator on the channel with PET-MAD, 10 runs (299 atoms): 1,091 to 2,646 s each on 16 vCPUs (AMD EPYC, Intel Xeon).", "r²SCAN relaxation of the stack in the DFT code, 10 runs (389 atoms): 500 to 1,036 s each on 16 vCPUs (Intel Xeon)."]}